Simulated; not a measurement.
{"material": "AlN with Mg on 16.7% of the cation sites and Ti on 16.7% of the cation sites, as a (0001) film at -2% biaxial strain", "series": ["AlN with n Mg on cation sites and n Ti on cation sites, in a cell of 48 formula units, as a film at -2% strain: the number n changes", "AlN with 8 Mg on cation sites and 8 Ti on cation sites, in a cell of 48 formula units, as a film: the strain changes", "AlN with 8 X on cation sites and 8 Ti on cation sites, in a cell of 48 formula units, as a film at -2% strain: the element X changes", "AlN with 8 Mg on cation sites and 8 X on cation sites, in a cell of 48 formula units, as a film at -2% strain: the element X changes"], "method": "Plane-wave PAW DFT in our DFT code, with static nuclei, in a neutral periodic cell of 48 formula units, Al32Mg8Ti8N48. Structures were searched with the learned potential PET-MAD, which also proposed the steps, and relaxed on r²SCAN+rVV10's forces at the k-point (¼, ¼, ¼). Values in r²SCAN, PBEsol and LDA are each relaxed again in that functional, on its own lattice, and HSE06's are single points on the r²SCAN+rVV10 structures. Energies, gaps and charges are taken on four k-points that include Γ, after a search for lower electronic states, which also tries spin in the main method, and in the others if the gap is narrow. A gap is between the last filled and the first empty level there, a defect's included. The smooth cutoff is centred at 570 eV, or 510 eV in HSE06. The film is a bulk cell with no surfaces, whose plane is held at this strain from the same composition's stress-free wurtzite phase (positive is tensile). Its height is free. The cations are in one fixed quasi-random arrangement. Coordinations are Hoppe's effective ones, with their weighted bond lengths. The layered structure is the wurtzite's own cell, relaxed with each column's mean buckling held at zero, so it needn't be a minimum. Two cells' levels are lined up by the mean electrostatic potential at their N atoms. There is no vibrational, surface or interface energy.", "known_errors": ["The checks against measurements give mean differences, for r²SCAN+rVV10 unless another method is named. Our marks were set beforehand. A value's is in brackets, and changes between compositions or stresses have to be within 50% of their size, with 80% going the right way.", "The lattice constant a, against AlScN and GaScN films: 0.8% off on 13 values (mark 1%); the changes are 31% off; 9 of 9 go the right way. This met our marks.", "The ratio c/a, against AlScN, AlBN, GaScN and ZnMgO films: 0.9% off on 20 values (mark 1.5%); the changes are 33% off; 12 of 12 go the right way. This met our marks.", "The HSE06 gap, against AlScN, AlBN, AlYN and ZnMgO films: 12% off on 13 values (mark 10%); the changes are 39% off; 7 of 8 go the right way. This missed our marks.", "The dopant's share past which rock salt is lower than wurtzite, against where it first appears in films: 33% off on 4 values (mark 25%). This missed our marks. It's 49% against 35 to 40% in AlScN, 37% against 58% in ZnMgO, and 19% against 30% in AlCrN.", "Other dopants weren't checked, nor the effects of vacancies or strain.", "VASP's r²SCAN+rVV10 differs by 1% on 7 energies (of 339 meV per formula unit on average).", "In undoped crystals, on 33 energies (of 350 meV per formula unit on average), the differences from the RPA are 3% for r²SCAN+rVV10, 5% for r²SCAN, 9% for PBEsol, 6% for LDA and 4% for HSE06.", "A doped cell's stress-free phases are searched twice, the second time harder. So a lower form may remain.", "Another quasi-random arrangement of the dopants changed 36 energies between phases by 5% on average, and 27 meV per formula unit at most."], "energy_over_the_wurtzite_phase_meV_per_formula_unit": {"layered hexagonal (held flat)": {"r²SCAN+rVV10": 409.3, "r²SCAN": 415.4, "PBEsol": 372.0, "LDA": 372.5, "HSE06": 406.7, "methods_agree_on_the_sign": "yes"}}, "lowest_of_these": {"r²SCAN+rVV10": "wurtzite", "r²SCAN": "wurtzite", "PBEsol": "wurtzite", "LDA": "wurtzite", "HSE06": "wurtzite"}, "changes": {"from": "AlN with Mg on 16.7% of the cation sites and Ti on 16.7% of the cation sites, as a (0001) film at 0% biaxial strain", "the layered hexagonal (held flat) phase's energy over the wurtzite phase's, in meV per formula unit": {"r²SCAN+rVV10": 156.5, "r²SCAN": 153.7, "PBEsol": 152.2, "LDA": 158.7, "HSE06": 153.4, "methods_agree_on_the_sign": "yes"}, "the wurtzite phase's gap, in eV": {"r²SCAN+rVV10": -0.07, "r²SCAN": -0.07, "PBEsol": -0.07, "LDA": -0.07, "HSE06": -0.08, "methods_agree_on_the_sign": "yes"}, "the wurtzite phase's last filled and first empty levels, in eV": {"HSE06": [0.0, -0.08]}}, "phases": {"wurtzite": {"search": "PET-MAD relaxed 17 starts, of which 17 kept this phase, and r²SCAN+rVV10 refined 1.", "r²SCAN+rVV10": {"a_A": 3.122, "c_A": 5.092, "c_over_a": 1.631, "mean_u": 0.3789, "least_and_most_buckling_of_a_column_A": [0.49, 0.7], "volume_per_cation_site_A3": 21.49, "by_element": {"Al": {"coordination": 3.9, "bond_A": 1.878, "bader_charge_e": 2.5}, "Mg": {"coordination": 3.9, "bond_A": 2.027, "bader_charge_e": 1.69}, "Ti": {"coordination": 3.9, "bond_A": 1.906, "bader_charge_e": 2.03}, "N": {"coordination": 3.8, "bond_A": 1.9, "bader_charge_e": -2.29}}, "mean_stress_in_the_plane_GPa": -7.8}, "r²SCAN": {"a_A": 3.126, "c_A": 5.1}, "PBEsol": {"a_A": 3.129, "c_A": 5.098}, "LDA": {"a_A": 3.105, "c_A": 5.053}, "gap_eV": {"r²SCAN+rVV10": 1.75, "r²SCAN": 1.75, "PBEsol": 1.49, "LDA": 1.47, "HSE06": 2.66}}, "layered hexagonal (held flat)": {"r²SCAN+rVV10": {"a_A": 3.122, "c_A": 4.508, "c_over_a": 1.444, "mean_u": 0.5, "least_and_most_buckling_of_a_column_A": [0.0, 0.0], "volume_per_cation_site_A3": 19.03, "by_element": {"Al": {"coordination": 3.3, "bond_A": 1.796, "bader_charge_e": 2.52}, "Mg": {"coordination": 3.7, "bond_A": 1.929, "bader_charge_e": 1.69}, "Ti": {"coordination": 3.7, "bond_A": 1.865, "bader_charge_e": 2.03}, "N": {"coordination": 3.4, "bond_A": 1.824, "bader_charge_e": -2.3}}, "mean_stress_in_the_plane_GPa": -44.3}, "r²SCAN": {"a_A": 3.126, "c_A": 4.53}, "PBEsol": {"a_A": 3.129, "c_A": 4.494}, "LDA": {"a_A": 3.105, "c_A": 4.439}, "gap_eV": {"r²SCAN+rVV10": 0.71, "r²SCAN": 0.74, "PBEsol": 0.44, "LDA": 0.37, "HSE06": 1.52}, "last_filled_and_first_empty_levels'_shifts_from_the_wurtzite_phase_eV": {"HSE06": [0.81, -0.33]}}}, "r²SCAN+rVV10_structure_of_the_wurtzite_phase": {"cell_A": [[9.366, 0.0, 0.0], [0.0, 10.815, 0.0], [0.0, 0.0, 10.184]], "fractional_positions": {"Al": "0.9958 0.0024 0.9982; 0.1666 0.2457 0.0027; 0.0035 0.1626 0.2503; 0.9959 0.0033 0.5032; 0.1655 0.2486 0.5041; 0.0000 0.1673 0.7494; 0.1638 0.4127 0.7455; 0.9945 0.6693 0.2571; 0.1641 0.9239 0.2514; 0.9979 0.4984 0.5093; 0.9937 0.6673 0.7442; 0.1646 0.9212 0.7474; 0.3299 0.1646 0.2531; 0.5013 0.4109 0.2529; 0.5020 0.2465 0.5021; 0.3339 0.4985 0.0031; 0.5044 0.7504 0.9917; 0.5033 0.9243 0.2556; 0.5086 0.7558 0.5042; 0.5018 0.9141 0.7492; 0.8345 0.2452 0.9948; 0.6663 0.1620 0.2541; 0.6677 0.9998 0.5016; 0.8337 0.2450 0.5033; 0.6661 0.1654 0.7439; 0.8311 0.4141 0.7458; 0.6638 0.4992 0.9949; 0.8319 0.9227 0.2554; 0.6696 0.4991 0.5058; 0.8316 0.7551 0.5049; 0.6687 0.6671 0.7495; 0.8345 0.9208 0.7511", "Mg": "0.1674 0.4106 0.2521; 0.3389 0.9976 0.9979; 0.3372 0.0025 0.4999; 0.3352 0.1632 0.7448; 0.5031 0.4143 0.7472; 0.3358 0.6725 0.7512; 0.6675 0.9984 0.9964; 0.8268 0.7565 0.9953", "Ti": "0.9990 0.4981 0.9937; 0.1618 0.7538 0.9988; 0.1637 0.7539 0.5006; 0.5006 0.2497 0.9994; 0.3357 0.6692 0.2412; 0.3326 0.4965 0.5015; 0.8350 0.4121 0.2500; 0.6693 0.6679 0.2502", "N": "0.9976 0.9993 0.1884; 0.1642 0.2389 0.1855; 0.9991 0.1671 0.4370; 0.1608 0.4191 0.4506; 0.9998 0.0039 0.6869; 0.1542 0.2537 0.6866; 0.0016 0.1690 0.9385; 0.1690 0.4155 0.9405; 0.9912 0.5083 0.1853; 0.1582 0.7522 0.1951; 0.9944 0.6627 0.4427; 0.1506 0.9128 0.4354; 0.9973 0.5002 0.6949; 0.1515 0.7550 0.6842; 0.0046 0.6602 0.9312; 0.1555 0.9127 0.9364; 0.3333 0.9972 0.2051; 0.5020 0.2479 0.1951; 0.3318 0.1822 0.4359; 0.5081 0.4170 0.4382; 0.3327 0.9842 0.6965; 0.5118 0.2447 0.6794; 0.3342 0.1777 0.9474; 0.4972 0.4200 0.9520; 0.3448 0.5031 0.1918; 0.5044 0.7547 0.1870; 0.3396 0.6707 0.4342; 0.5142 0.9109 0.4361; 0.3213 0.4976 0.6809; 0.5139 0.7503 0.6828; 0.3305 0.6658 0.9602; 0.5033 0.9034 0.9305; 0.6685 0.0012 0.1992; 0.8342 0.2470 0.1864; 0.6702 0.1669 0.4382; 0.8354 0.4147 0.4397; 0.6696 0.9999 0.6872; 0.8350 0.2499 0.6886; 0.6690 0.1776 0.9314; 0.8303 0.4138 0.9385; 0.6672 0.4958 0.1883; 0.8332 0.7533 0.2027; 0.6706 0.6639 0.4382; 0.8352 0.9176 0.4423; 0.6803 0.5060 0.6855; 0.8332 0.7526 0.6898; 0.6581 0.6571 0.9366; 0.8452 0.9243 0.9298"}}, "run_times": ["one phase's search with PET-MAD, and its r²SCAN+rVV10 relaxations in our DFT code, 2 runs (96 atoms): 108 to 246 s each on 8 vCPUs (AMD EPYC).", "one phase's r²SCAN+rVV10 relaxations in our DFT code as a clamped film, with starts and steps from PET-MAD (96 atoms): 122 s on 8 vCPUs (Intel Xeon).", "one route's r²SCAN+rVV10 relaxations and elastic bands in our DFT code, with starts and steps from PET-MAD (96 atoms): 1,081 s on 8 vCPUs (AMD EPYC 9755).", "r²SCAN+rVV10 single points in our DFT code, with a search for lower electronic states and Bader charges (96 atoms): 657 s on 8 vCPUs (AMD EPYC 9755).", "the phases, bands and saddle relaxed again in r²SCAN, in our DFT code, with steps from PET-MAD (96 atoms): 531 s on 8 vCPUs (AMD EPYC 9755).", "r²SCAN single points in our DFT code, with a search for lower electronic states (96 atoms): 285 s on 8 vCPUs (AMD EPYC 9755).", "the phases, bands and saddle relaxed again in PBEsol, in our DFT code, with steps from PET-MAD (96 atoms): 300 s on 8 vCPUs (AMD EPYC 9755).", "PBEsol single points in our DFT code, with a search for lower electronic states (96 atoms): 239 s on 8 vCPUs (AMD EPYC 9755).", "the phases, bands and saddle relaxed again in LDA, in our DFT code, with steps from PET-MAD (96 atoms): 414 s on 8 vCPUs (AMD EPYC 9755).", "LDA single points in our DFT code, with a search for lower electronic states (96 atoms): 200 s on 8 vCPUs (AMD EPYC 9755).", "HSE06 single points in our DFT code, with a search for lower electronic states (96 atoms): 57 s on one H100."]}